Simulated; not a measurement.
{"formula": "Ni2IrPt", "space_group": "R-3m", "property": "orbital make-up of the electronic states", "method": {"name": "r²SCAN, with Löwdin's projections of the states", "program": "our DFT code", "known_error": "In our tests on 61 crystals, our DFT code and VASP agreed within 0.05 eV on a centre and 1 point on a share nine times in ten, but another choice of orbitals often changes a share by 10 to 60% of itself, and typically moves a centre by 0.1 eV, or by 0.3 for an early metal's d and 0.7 for a metal's p."}, "notes": ["Our DFT code projects the states on free atoms' orbitals, made orthogonal by Löwdin's method, and our own script averages over energy, so counts and shares are approximate.", "A shell's centre is the mean energy of the middle 80% of its filled states, over all its element's atoms, and its marks are the means around their 10% and 90% points. Its count includes its share of the bonds, so a formally empty shell has one too.", "Energies are from the Fermi level, and states are counted down to −12 eV. A shell may have gaps between its marks, so its centre is a mean and needn't be a level. Weight in a distant band can pull a mark far out, and the centre too.", "Densities of states are of both spins, and are converged to about 5%, except beside narrow peaks and in dips. Those at the Fermi level are averaged over about 0.1 eV, so beside a steep edge they take in its tail.", "The rest of the states lies in shells that aren't named, such as most elements' outer s, or in no orbital, as between the atoms. Most metals' empty p shells aren't projected on, so their neighbours' counts and shares take in part of that weight.", "These states are calculated without spin–orbit coupling, which would split Ir 5d and Pt 5d.", "The remaining notes are on the crystal's structure and ground state.", "r²SCAN can give a metal moments that are too large, or that the real one lacks, and can choose the wrong order."], "values": {"filled_shells": {"Ni 3d": {"electrons_per_atom": 8.7, "centre_eV": -2.16, "lower_mark_eV": -4.3, "upper_mark_eV": -0.7}, "Ir 5d": {"electrons_per_atom": 8.0, "centre_eV": -3.73, "lower_mark_eV": -6.3, "upper_mark_eV": -0.8}, "Pt 5d": {"electrons_per_atom": 9.0, "centre_eV": -3.96, "lower_mark_eV": -6.5, "upper_mark_eV": -1.1}}, "states_at_the_fermi_level_per_eV_per_atom": 0.77, "mean_states_per_eV_per_atom_in_ranges_from_the_fermi_level": {"−1.5 to 0 eV": 1.48, "−0.3 to 0 eV": 0.76, "0 to 0.3 eV": 0.87, "0 to 1.5 eV": 0.7}, "shares_at_the_fermi_level_percent": {"Ni 3d": 47, "Ir 5d": 24, "Pt 5d": 18, "the rest": 11}, "states_at_the_fermi_level_per_eV_per_atom_of_its_element": {"Ni 3d": 0.73, "Ir 5d": 0.74, "Pt 5d": 0.56}}, "structure": {"cell": {"a": 2.679, "c": 25.097}, "sites": [["Ni", "6c", 0, 0, 0.2516], ["Ir", "3a", 0, 0, 0], ["Pt", "3b", 0, 0, 0.5]], "relaxed_in": "r²SCAN", "starting_structure": "a calculated one from the Alexandria database"}, "ground_state": {"method": "r²SCAN", "program": "our DFT code", "energy_above_hull_meV_per_atom": 40, "magnetic_order": "antiferromagnetic"}, "notes_on_the_results": {"notes": ["Within 1.5 eV of the Fermi level the density of states, per eV and atom and averaged over about 0.1 eV, is highest (2.21) at −1.35 eV. Within 1.5 eV of the Fermi level it is lowest (0.33) at +1.15 eV."]}, "run_times": {"this_property": ["Our DFT code, r²SCAN single point with density of states (8 atoms, 15×15×15 k-mesh, 28×28×28 k-mesh for the density of states, spin-polarised): 2.1 min on 16 vCPUs (AMD EPYC)."]}}